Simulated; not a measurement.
{"formula": "KLiAg2Cl6", "space_group": "P1", "property": "Bader charges", "method": {"name": "r²SCAN+rVV10, with Bader's analysis of the density", "program": "our DFT code", "known_error": "In our tests on over 100 crystals, our DFT code's and VASP's mean charges of an element differed by 0.01 e in the median, and by about 0.3 e at most, in perchlorates, where our DFT code's match a calculation with all the electrons."}, "notes": ["Sites are numbered by element in the order of the structure's list, and are given only where an element's atoms differ by 0.05 e or more.", "A Bader charge is not an oxidation state: in a salt it's usually smaller, and in an alloy it also counts how the atoms share the space.", "Our own script averages the atoms' charges, and gives any maximum of the density on a bond between two like atoms of a non-metal or metalloid to those atoms.", "Electrons between the atoms, as in an electride, count as an atom's unless the density has a maximum there."], "caution": "The crystal's structure or ground state is in some doubt; see the notes after the results.", "structure": {"cell": {"a": 6.676, "b": 6.83, "c": 6.787, "alpha": 63.65, "beta": 67.52, "gamma": 65}, "sites": [["K", "1a", 0, 0, 0], ["Li", "1a", 0.424, 0.6985, 0.4309], ["Ag", "1a", 0.3182, 0.2634, 0.1851], ["Ag", "1a", 0.8085, 0.7284, 0.6991], ["Cl", "1a", -0.031, 0.4671, 0.0328], ["Cl", "1a", 0.0536, 0.9657, 0.5537], ["Cl", "1a", 0.1893, 0.5223, 0.3904], ["Cl", "1a", 0.4751, 0.9576, 0.0228], ["Cl", "1a", 0.5959, 0.0152, 0.4185], ["Cl", "1a", 0.5899, 0.4867, 0.771]], "relaxed_in": "r²SCAN+rVV10", "starting_structure": "a calculated one from the Alexandria database"}, "values": {"mean_charges_e": {"K": 0.88, "Li": 0.92, "Ag": 0.82, "Cl": -0.57}, "charges_of_unlike_sites_e": {"Cl1": -0.54, "Cl2": -0.6, "Cl3": -0.6, "Cl4": -0.62, "Cl5": -0.48, "Cl6": -0.6}, "mean_basin_volumes_Å3": {"K": 21.3, "Li": 4.1, "Ag": 16.8, "Cl": 30.6}}, "ground_state": {"method": "r²SCAN+rVV10", "program": "our DFT code", "energy_above_hull_meV_per_atom": 40, "magnetic_order": "none"}, "notes_on_the_results": {"notes": ["The remaining notes are on the crystal's structure and ground state.", "The ground state's bands, in r²SCAN+rVV10, touch or overlap only slightly, and that functional can close a real gap."]}, "run_times": {"this_property": ["Our DFT code, r²SCAN+rVV10 single point with Bader charges (10 atoms, 392 k-points): 63 s on 16 vCPUs (Intel Xeon)."]}}